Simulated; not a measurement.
{"title": "H₂O replacing CF₃ on (*O)₃Si(CF₃), on α-cristobalite SiO₂(101) with 4.9 single silanols per nm²", "sort": "exchange of an end group", "process": "chemical etching, by neutral molecules or atoms in a vacuum, with no ions, light or solvent", "equation": "(*O)₃Si(CF₃) + H₂O(g) → (*O)₃Si(OH) + CHF₃(g)", "notation": "A star marks an atom that is bound to the rest of the solid, a dot a dangling bond, and (g) one molecule or atom in the gas.", "surface": "α-cristobalite SiO₂(101) with 4.9 single silanols per nm². On the reacting Si atom, CF₃ took the place of OH.", "molecules": ["H₂O, water"], "series": [{"series": "A molecule breaks one of a surface atom's bonds (the proton's relay: none; the surface: α-cristobalite SiO₂(101) with 4.9 single silanols per nm²; the site: 1; the bond: to CF₃; the atom's end groups: (CF₃); the atom's bonds to the solid: 3)", "what_changes": "the etchant", "here": "H₂O"}, {"series": "A molecule breaks one of a surface atom's bonds (the etchant: H₂O; the proton's relay: none; the surface: α-cristobalite SiO₂(101) with 4.9 single silanols per nm²; the site: 1; the atom's bonds to the solid: 3; the kind of bond: an end group's)", "what_changes": "the atom's end groups", "here": "(CF₃), bond to CF₃"}, {"series": "A molecule breaks one of a surface atom's bonds (the etchant: H₂O; the proton's relay: none; the atom's end groups: (CF₃); the atom's bonds to the solid: 3; the kind of bond: an end group's)", "what_changes": "the surface and its site", "here": "α-cristobalite SiO₂(101) with 4.9 single silanols per nm²; site 1; (*O)₃Si(CF₃); bond to CF₃"}], "method": {"slab": "The slab was cut from the bulk crystal, with two sheets of tetrahedra. Its lowest layers are held at the bulk's places, and their cut bonds are capped with H. Its top was annealed with the learned potential PET-MAD-S 1.6, and r²SCAN+rVV10 then chose among several forms. For this record DFT relaxed all but the 40 held atoms of the slab's 114 (Si₃₂CH₁₅O₆₃F₃), in a periodic cell of 12.86 by 12.86 Å at 99° (1.63 nm²) that is 25 Å high. The cell's sides and the held atoms' places were set beforehand, with our DFT code, another plane-wave PAW code.", "dft": "Plane-wave PAW DFT in VASP 6.6.1, with a cutoff of 500 eV, the Γ point alone, Gaussian smearing of 0.01 eV and a dipole correction. Each gas is one molecule in a box, at the same cutoff. The PAW datasets are VASP's C_GW_new, F_GW_new, H_GW, O_GW_new and Si, whose projectors are applied in real space on slabs. Structures were converged on r²SCAN+rVV10's own forces, to 0.03 eV/Å unless a doubt says otherwise, by our optimiser, in which a learned potential only chooses the next point. Each energy is then a single point from a fresh start, with its total moment held at a whole number. Where a closed shell on a slab had orbitals that polarise easily, or a narrow gap, a start with opposed moments was tried too, and a triplet if that won, if the gap was narrow or, in r²SCAN+rVV10, if one atom had filled and empty levels close together. A molecule with a small gap was tried at other total moments. Other methods began from r²SCAN+rVV10's moments, and on a slab kept an open shell's total. The lowest state is given, and that search can miss a lower one. The values in HSE06-D3(BJ), rev-vdW-DF2 and RPBE are such single points on r²SCAN+rVV10's structures, and not those methods' own minima or saddles. RPBE has no dispersion term, so can put a state that dispersion binds, as it does a large adsorbed molecule, far too high. The values on a finer k-mesh are single points on the same structures. Short launches in RPBE start each run, seed its spins, and print the charges of r²SCAN+rVV10's orbitals, which they then hold still. Their energies and forces, of which VASP can warn, aren't used. HSE06's exact exchange is on VASP's coarser grid (PRECFOCK = Fast), which by an estimate puts about 1% of such cases off by 0.02 to 0.05 eV, or over 10% of a small value.", "search": "Paths were searched with the potential PET-MAD (PET-MAD-S 1.6, learned from r²SCAN without spin), with D3(BJ) added. From 1 choice of reacting atoms it relaxed 179 poses with the bonds half made, tried to climb from 29 of them to saddles, and drove the bonds from 16 other starts, and found 28 paths, repeats included. 3 of the lowest paths were then tried in DFT. The record gives one that runs downhill from the gas if there is one, and otherwise the lowest, preferring those without side reactions. Each saddle has a negative curvature in DFT, and was followed down on both sides. A lower path, or another reaction altogether, may exist. Any barrier between the gas and the path's start wasn't searched for in DFT. Beside those counts, a second search from 40 new starts, with another learned potential, offered DFT one further path. The path that is given came from it. The lowest product was also sought by a second search, from new starts. Adsorbed forms were then sought again, by 268 relaxations on PET-MAD, this time also keeping those in which a proton passes to a base. DFT relaxed 1 of the new forms, which gave the adsorbed complex. That further search for adsorbed forms also began on O atoms within 5.8 Å of the reacting atom, as it did in only a few like steps.", "clusters": "A value “on a cluster” is the slab's in HSE06-D3(BJ), plus the named method's less HSE06-D3(BJ)'s on CH5F3O4Si, which is cut from each structure around the reacting atoms, with H on its 3 cut bonds. A gas is its own cluster. Those runs are PySCF's, all-electron and scalar-relativistic (X2C), with density fitting and no counterpoise correction. The functionals are in x2c-TZVPPall with added diffuse functions, and the VV10 and rVV10 terms are evaluated on densities that were converged without them. CCSD(T) is on restricted Hartree–Fock orbitals in x2c-TZVPPall, with a frozen core, and without the empty natural orbitals that MP2 and HSE06 hardly fill. MP2 adds those orbitals and the step to x2c-QZVPPall with diffuse functions, without extrapolating. Whatever the cluster leaves out, such as most of a molecule's binding by dispersion, stays the hybrid's. As a test of the cut, the change from r²SCAN+rVV10 to HSE06-D3(BJ) in the reaction energy differs by 0.02 eV between cluster and slab, or 1% of that value. In six steps of deposition, ωB97M-V's values on a cluster lay a mean 0.07 eV (6%) from its values on the whole slab in our DFT code, mostly binding more, and 0.19 eV (25%) for one adsorption.", "zero_point_terms": "They are harmonic, from the vibrations of 11 atoms at and around the reacting bonds, with all the others held. DFT's are from central differences of 0.03 Å, which soften the turning of an X–H, so that a free H₂'s or HF's reads up to about 200i cm⁻¹. "}, "known_errors": ["Where 17 saddles from the same search were set against experiments, mostly for small molecules on silicon and metals, r²SCAN+rVV10's energy from the gas was off by 0.38 eV on average (70% of their mean size), and too low in 16. Against seven measured activation energies of eliminations from silanes, halodisilanes and germanes in the gas, r²SCAN+rVV10 with zero-point terms was off by 0.18 eV on average (8%), and missed our mark on the changes between like reactions (0.28 eV off, or about 100% of their mean size). On those molecules ωB97M-V (7%) and CCSD(T) (5%) met our marks. The highest step of one atom's removal didn't predict the measured activation energies of eight whole etches of Si and SiO₂, and missed our mark. Three of those, all by halogens or their atoms, had a stage for which no path to a stable product was found, and the other five were off by 0.8 eV on average (about 80%). These checks, and any counts of repeated searches, are from calculations in our DFT code, another code. The quickest 26 of 28 steps that were searched afresh in both codes had the same sort of outcome, though in one a search found only a part of the path. Their r²SCAN+rVV10 barriers and other energies differed by a mean 0.018 eV (under 2%), and by at most 0.05 eV but for two reaction energies (0.13 and 0.28 eV), whose searches probably found different products. The other 2 weren't compared.", "In a random 44 steps with a whole barrier, a harder search from another seed moved that by a mean 0.04 eV (3%), and lowered no highest saddle by over 0.05 eV, but in two it found only a barrier 0.3 or 0.5 eV (5 or 48%) higher. Of eight with a partial or stray path, it lowered one by 1.05 eV (75% of those barriers' mean). Of 11 with no barrier, it gave a saddle in one. ", "Energies are electronic ones, extrapolated to no smearing, with no zero-point, thermal or entropy terms and no spin–orbit coupling. They hold for this slab and coverage, and the slab's size wasn't varied for this case.", "A lower adsorbed form may still lie nearby. "], "doubts": ["Some of these results are doubtful; see the notes after them."], "reacting_bonds": {"mechanism_searched": "The reacting Si atom gains OH, and the C atom from which it parts gains H.", "site_and_mechanism": "directly", "bonds_to_form": ["Si81–O115", "C111–H116"], "bonds_to_break": ["O115–H116", "Si81–C111"]}, "outcome": "One saddle was found on the path.", "values": [{"quantity": "barrier", "definition": "The energy of the saddle less that of the adsorbed complex. The path itself starts 0.81 eV above the latter, and no barrier between those two was calculated.", "eV": {"r²SCAN+rVV10": 1.77, "CCSD(T) on a cluster": null, "HSE06-D3(BJ)": 1.94, "rev-vdW-DF2": 1.72, "RPBE": 1.97, "ωB97M-V on a cluster": null, "r²SCAN+rVV10 on a finer k-mesh": 1.77}, "agreement": "The slab's 3 methods with dispersion span 0.22 eV, or 12% of r²SCAN+rVV10's value.", "zero_point_term_to_add_eV": {"r²SCAN+rVV10": -0.1}}, {"quantity": "saddle's energy from the gas", "definition": "The energy of the saddle less that of the reactants apart. It's negative where the saddle lies below the gas's level.", "eV": {"r²SCAN+rVV10": 0.99, "CCSD(T) on a cluster": 1.29, "HSE06-D3(BJ)": 1.17, "rev-vdW-DF2": 1.01, "RPBE": 1.55, "ωB97M-V on a cluster": 1.14, "r²SCAN+rVV10 on a finer k-mesh": 0.99}, "agreement": "The slab's 3 methods with dispersion agree on the sign, and span 0.18 eV, or 18% of r²SCAN+rVV10's value. RPBE, without dispersion, has the same sign as r²SCAN+rVV10.", "zero_point_term_to_add_eV": {"r²SCAN+rVV10": 0.0}}, {"quantity": "reverse barrier", "definition": "The energy of the saddle less that of the path's end.", "eV": {"r²SCAN+rVV10": 2.82, "CCSD(T) on a cluster": 3.13, "HSE06-D3(BJ)": 2.93, "rev-vdW-DF2": 2.67, "RPBE": 3.03, "ωB97M-V on a cluster": 2.92, "r²SCAN+rVV10 on a finer k-mesh": 2.82}, "agreement": "The slab's 3 methods with dispersion span 0.26 eV, or 9% of r²SCAN+rVV10's value.", "zero_point_term_to_add_eV": {"r²SCAN+rVV10": -0.14}}, {"quantity": "adsorption energy", "definition": "The energy of the adsorbed complex less that of the reactants apart. It's negative where the gas binds, before it reacts. Only places near the reacting sites were searched.", "eV": {"r²SCAN+rVV10": -0.78, "CCSD(T) on a cluster": null, "HSE06-D3(BJ)": -0.77, "rev-vdW-DF2": -0.72, "RPBE": -0.42, "ωB97M-V on a cluster": null, "r²SCAN+rVV10 on a finer k-mesh": -0.78}, "agreement": "The slab's 3 methods with dispersion agree on the sign, and span 0.06 eV, or 8% of r²SCAN+rVV10's value. RPBE, without dispersion, has the same sign as r²SCAN+rVV10.", "zero_point_term_to_add_eV": {"r²SCAN+rVV10": 0.11}}, {"quantity": "reaction energy", "definition": "The energy of the products apart less that of the reactants apart. It's negative where the step releases energy. The surface after was relaxed from this path's end, and may not be in its lowest form.", "eV": {"r²SCAN+rVV10": -1.5, "CCSD(T) on a cluster": -1.58, "HSE06-D3(BJ)": -1.5, "rev-vdW-DF2": -1.41, "RPBE": -1.53, "ωB97M-V on a cluster": -1.51, "r²SCAN+rVV10 on a finer k-mesh": -1.5}, "agreement": "The slab's 3 methods with dispersion agree on the sign, and span 0.09 eV, or 6% of r²SCAN+rVV10's value. RPBE, without dispersion, has the same sign as r²SCAN+rVV10.", "zero_point_term_to_add_eV": {"r²SCAN+rVV10": 0.12}}, {"quantity": "reaction energy before anything leaves", "definition": "The energy of the path's end less that of the reactants apart.", "eV": {"r²SCAN+rVV10": -1.83, "CCSD(T) on a cluster": -1.84, "HSE06-D3(BJ)": -1.75, "rev-vdW-DF2": -1.67, "RPBE": -1.48, "ωB97M-V on a cluster": -1.78, "r²SCAN+rVV10 on a finer k-mesh": -1.83}, "agreement": "The slab's 3 methods with dispersion agree on the sign, and span 0.16 eV, or 9% of r²SCAN+rVV10's value. RPBE, without dispersion, has the same sign as r²SCAN+rVV10.", "zero_point_term_to_add_eV": {"r²SCAN+rVV10": 0.15}}, {"quantity": "desorption energy of what leaves", "definition": "The energy of the products apart less that of the path's end. It includes the surface's relaxation afterwards, and no barrier to it was searched for.", "eV": {"r²SCAN+rVV10": 0.33, "CCSD(T) on a cluster": 0.27, "HSE06-D3(BJ)": 0.25, "rev-vdW-DF2": 0.26, "RPBE": -0.05, "ωB97M-V on a cluster": 0.28, "r²SCAN+rVV10 on a finer k-mesh": 0.33}, "agreement": "The slab's 3 methods with dispersion agree on the sign, and span 0.08 eV, or 24% of r²SCAN+rVV10's value. RPBE, without dispersion, has the opposite sign to r²SCAN+rVV10.", "zero_point_term_to_add_eV": {"r²SCAN+rVV10": -0.03}}], "rate_constants": {"about": "log₁₀ of rates in s⁻¹ over one saddle at one site, by harmonic transition-state theory. Each takes its method's energies, and r²SCAN+rVV10's quantum vibrations of the atoms that the zero-point terms cover, with those under 50 cm⁻¹ raised to that. The spread is that of the methods with dispersion. It isn't the whole error, since tunnelling, other paths, anharmonic motion and the other atoms' entropy are left out. None is given where a barrier is too low for the theory, or from a molecule that the method binds by under 3kT. They haven't been checked against measurements, and aren't rates of growth or etching.", "tables": [{"of": "From the gas over the saddle. It's for a free site and an ideal gas at 1 Torr, and holds while adsorbed molecules mostly desorb again. None is given where they would mostly fill the site.", "rates": [{"celsius": 250, "log10_per_second": {"r²SCAN+rVV10": -7.6, "CCSD(T) on a cluster": -10.5, "HSE06-D3(BJ)": -9.4, "rev-vdW-DF2": -7.8, "RPBE": -13.0, "ωB97M-V on a cluster": -9.0}, "spread_in_decades": 2.9}, {"celsius": 600, "log10_per_second": {"r²SCAN+rVV10": -3.8, "CCSD(T) on a cluster": -5.5, "HSE06-D3(BJ)": -4.8, "rev-vdW-DF2": -3.9, "RPBE": -7.0, "ωB97M-V on a cluster": -4.6}, "spread_in_decades": 1.7}]}, {"of": "From the adsorbed complex over the saddle. The molecule can desorb instead, so this doesn't rank gases by how readily they react.", "rates": [{"celsius": 25, "log10_per_second": {"r²SCAN+rVV10": -15.8, "HSE06-D3(BJ)": -18.6, "rev-vdW-DF2": -14.9, "RPBE": -19.1}, "spread_in_decades": 3.7}, {"celsius": 250, "log10_per_second": {"r²SCAN+rVV10": -3.6, "HSE06-D3(BJ)": -5.3, "rev-vdW-DF2": -3.2, "RPBE": -5.5}, "spread_in_decades": 2.1}, {"celsius": 600, "log10_per_second": {"r²SCAN+rVV10": 2.8, "HSE06-D3(BJ)": 1.8, "rev-vdW-DF2": 3.1, "RPBE": 1.7}, "spread_in_decades": 1.3}]}, {"of": "Backwards from the path's end over the saddle. The molecule can desorb instead, so this doesn't rank gases by how readily they react.", "rates": [{"celsius": 25, "log10_per_second": {"r²SCAN+rVV10": -33.7, "CCSD(T) on a cluster": -39.0, "HSE06-D3(BJ)": -35.5, "rev-vdW-DF2": -31.3, "RPBE": null, "ωB97M-V on a cluster": -35.5}, "spread_in_decades": 7.7}, {"celsius": 250, "log10_per_second": {"r²SCAN+rVV10": -14.2, "CCSD(T) on a cluster": -17.2, "HSE06-D3(BJ)": -15.2, "rev-vdW-DF2": -12.8, "RPBE": null, "ωB97M-V on a cluster": -15.2}, "spread_in_decades": 4.4}, {"celsius": 600, "log10_per_second": {"r²SCAN+rVV10": -3.8, "CCSD(T) on a cluster": -5.6, "HSE06-D3(BJ)": null, "rev-vdW-DF2": -3.0, "RPBE": null, "ωB97M-V on a cluster": -4.4}}]}]}, "notes": ["A separate search over sites and conformers found no product of this equation alone that lies more than 0.05 eV below this path's.", "CCSD(T) on a cluster gave no energy for the adsorbed complex. That calculation wasn't run.", "ωB97M-V on a cluster gave no energy for the adsorbed complex. That calculation wasn't run."], "states": {"about": "All of these are r²SCAN+rVV10's, unless a key names another method. An atom's number is its place in the cell, and a bonded neighbour is any atom within about 1.3 times the sum of the covalent radii, which at a saddle can be a mere contact. Energies count from the surface before the step, with any arriving gas far away. An imaginary wavenumber is from DFT's curvature along a direction that the optimiser's model gave, so its size is roughly a lower limit. Stiff vibrations are the harmonic ones above 1300 cm⁻¹, of the atoms around the reacting bonds alone. A slab's gap and edges are those of the whole thin slab at its k-points, surface states and underside included, so they aren't the material's own. Where a molecule has no bound empty level, its LUMO is a state of its box. The dipole is the whole cell's, and is positive where its positive end is on top. Bader's charges are from VASP's smooth valence density, in basins that critic2 found, and in tests lay up to 0.23 e from those of our DFT code (about 6% of Si's, and 10% of H's). ", "in_order": [{"state": "the surface before the step", "is": "a minimum", "lengths_Å": {"Si81–C111": 1.92}, "bonded_neighbours_Å": {"Si81": "O85 1.61, O57 1.61, O78 1.61, C111 1.92", "C111": "F112 1.35, F113 1.35, F114 1.37, Si81 1.92"}, "bader_charges_e": {"Si81": 3.15, "C111": 1.25}, "gap_eV": {"r²SCAN+rVV10": 6.75, "HSE06-D3(BJ)": 7.87}, "band_edges_from_the_vacuum_eV": {"r²SCAN+rVV10": {"highest_filled": -8.4, "lowest_empty": -1.65}, "HSE06-D3(BJ)": {"highest_filled": -9.34, "lowest_empty": -1.47}}, "dipole_e_Å": -0.25}, {"state": "the arriving gas", "is": "a molecule of H₂O", "lengths_Å": {"O115–H116": 0.96}, "stiff_vibrations_per_cm": [1629, 3778, 3882], "bonded_neighbours_Å": {"O115": "H116 0.96, H117 0.96", "H116": "O115 0.96"}, "bader_charges_e": {"O115": -1.25, "H116": 0.62}, "homo_lumo_gap_eV": {"r²SCAN+rVV10": 7.19, "HSE06-D3(BJ)": 7.95}}, {"state": "the adsorbed complex", "is": "a minimum off the path, the lowest that was found with the gas whole, which may lie at another site", "energy_eV": -0.78, "lengths_Å": {"O115–H116": 0.98, "H116–O98": 1.78, "O115–H108": 1.79}, "stiff_vibrations_per_cm": [1650, 3416, 3831], "bonded_neighbours_Å": {"O98": "H102 0.97, Si74 1.64", "H108": "O105 0.97", "O115": "H117 0.96, H116 0.98", "H116": "O115 0.98"}, "bader_charges_e": {"O98": -1.49, "H108": 0.7, "O115": -1.32, "H116": 0.69, "sum over the atoms from the gas": 0.03}, "gap_eV": {"r²SCAN+rVV10": 6.61, "HSE06-D3(BJ)": 7.66}, "dipole_e_Å": 0.04}, {"state": "the path's start", "is": "a minimum", "energy_eV": 0.03, "lengths_Å": {"Si81–O115": 1.89, "C111–H116": 2.31, "O115–H116": 0.97, "Si81–C111": 1.99}}, {"state": "the saddle", "is": "a saddle", "energy_eV": 0.99, "lengths_Å": {"Si81–O115": 1.74, "C111–H116": 1.76, "O115–H116": 1.02, "Si81–C111": 2.58}, "angles_deg": {"H116–O115–Si81": 98, "C111–Si81–O115": 71, "O115–H116–C111": 137, "Si81–C111–H116": 55}, "imaginary_wavenumber_per_cm": 577, "stiff_vibrations_per_cm": [1322, 2827, 2905], "bonded_neighbours_Å": {"Si81": "O78 1.61, O85 1.61, O57 1.64, O115 1.74", "C111": "F113 1.36, F112 1.36, F114 1.46", "O115": "H117 1.02, H116 1.02, Si81 1.74", "H116": "O115 1.02"}, "bader_charges_e": {"Si81": 3.22, "C111": 1.29, "O115": -1.48, "H116": 0.67}, "gap_eV": {"r²SCAN+rVV10": 5.0, "HSE06-D3(BJ)": 5.97}, "dipole_e_Å": -0.29}, {"state": "the path's end", "is": "a minimum", "energy_eV": -1.83, "lengths_Å": {"Si81–O115": 1.63, "C111–H116": 1.09, "O115–H116": 2.47, "Si81–C111": 3.78}, "stiff_vibrations_per_cm": [1350, 1372, 3151, 3725], "bonded_neighbours_Å": {"Si81": "O85 1.62, O78 1.62, O57 1.62, O115 1.63", "C111": "H116 1.09, F112 1.33, F113 1.34, F114 1.36", "O115": "H117 0.97, Si81 1.63", "H116": "C111 1.09"}, "bader_charges_e": {"Si81": 3.24, "C111": 1.83, "O115": -1.49, "H116": 0.16}, "gap_eV": {"r²SCAN+rVV10": 6.7, "HSE06-D3(BJ)": 7.77}, "dipole_e_Å": 0.02}, {"state": "the surface after the step", "is": "a minimum", "lengths_Å": {"Si81–O115": 1.63}, "stiff_vibrations_per_cm": [3760], "bonded_neighbours_Å": {"Si81": "O85 1.62, O78 1.62, O57 1.62, O115 1.63", "O115": "H117 0.97, Si81 1.63"}, "bader_charges_e": {"Si81": 3.24, "O115": -1.47}, "gap_eV": {"r²SCAN+rVV10": 6.71, "HSE06-D3(BJ)": 7.75}, "band_edges_from_the_vacuum_eV": {"r²SCAN+rVV10": {"highest_filled": -8.31, "lowest_empty": -1.6}, "HSE06-D3(BJ)": {"highest_filled": -9.2, "lowest_empty": -1.44}}, "dipole_e_Å": -0.1}, {"state": "the leaving gas", "is": "a molecule of CHF₃", "lengths_Å": {"C111–H116": 1.09}, "stiff_vibrations_per_cm": [1366, 1367, 3103], "bonded_neighbours_Å": {"C111": "H116 1.09, F114 1.34, F113 1.34, F112 1.34", "H116": "C111 1.09"}, "bader_charges_e": {"C111": 1.89, "H116": 0.11}, "homo_lumo_gap_eV": {"r²SCAN+rVV10": 9.82, "HSE06-D3(BJ)": 10.62}}]}, "structures": {"about": "Positions in Å of the reacting groups and the atoms that hold them, with the vacuum along +z. The minima and saddles are r²SCAN+rVV10's. The slab is periodic in its plane, so two bonded atoms may be printed a cell apart.", "the path's start": "O57 5.24 11.14 11.75; O78 3.65 12.93 12.43; Si81 5.04 12.26 12.99; O85 6.41 13.13 12.83; C111 4.63 13.15 14.72; F112 5.39 12.76 15.79; F113 4.71 14.49 14.67; F114 3.31 12.90 15.15; O115 4.98 10.76 14.13; H116 5.09 10.92 15.08; H117 5.08 9.77 13.91", "the saddle": "O57 5.26 11.17 11.55; O78 3.64 12.92 12.45; Si81 5.04 12.22 12.79; O85 6.31 13.20 12.84; C111 4.33 13.28 15.03; F112 4.82 13.31 16.30; F113 4.35 14.58 14.63; F114 2.91 13.05 15.26; O115 5.03 10.99 14.02; H116 4.76 11.59 14.80; H117 5.03 9.98 13.96", "the path's end": "O57 5.23 11.14 11.57; O78 3.68 13.10 12.41; Si81 5.02 12.25 12.74; O85 6.28 13.26 12.83; C111 3.99 13.72 16.06; F112 3.88 14.48 17.15; F113 4.28 14.51 15.02; F114 2.76 13.17 15.82; O115 4.75 11.50 14.16; H116 4.73 12.93 16.18; H117 4.97 10.56 14.20"}, "notes_on_the_results": {"doubts": ["The path's start lies 0.81 eV above the adsorbed complex. No path up to it was converged, so a higher saddle may lie there."]}, "run_times": ["relaxations with the learned potential PET-MAD and D3(BJ) (114 atoms): 111 s on 8 vCPUs (Intel Xeon).", "search for the step's paths with the learned potential PET-MAD and D3(BJ) (117 atoms): 5,695 s on 16 vCPUs (AMD EPYC).", "starts for a second search with the learned potential PET-MAD and D3(BJ) (117 atoms): 401 s on 8 vCPUs (AMD EPYC).", "searches for saddles and their ends with a learned potential, and not DFT (117 atoms): 139 s on one shared H100.", "single points on a second search's paths with the learned potential PET-MAD and D3(BJ) (117 atoms): 170 s on 4 vCPUs (AMD EPYC).", "search for the lowest product with the learned potential PET-MAD and D3(BJ) (117 atoms): 554 s on 16 vCPUs (AMD EPYC).", "first guesses at the step's saddles with the learned potential PET-MAD and D3(BJ) (117 atoms): 276 s on 16 vCPUs (Intel Xeon).", "relaxations with a learned potential, and not DFT (112 atoms): 23 s on one shared H100.", "checks of the proposed structures with the learned potential PET-MAD and D3(BJ) (117 atoms): 49 s on 8 vCPUs (AMD EPYC).", "search for adsorbed complexes with the learned potential PET-MAD and D3(BJ), 2 runs (117 atoms): 611 to 936 s each on 16 vCPUs (AMD EPYC).", "single points of a molecule or a capped cluster in HSE06-D3(BJ), ωB97M-V, r²SCAN+rVV10, in a triple-zeta basis, in PySCF, 6 runs (3 to 14 atoms): 12 to 179 s each on 8 vCPUs (AMD EPYC, Intel Xeon).", "CCSD(T) of a molecule or a capped cluster in a triple-zeta basis, with MP2 in a quadruple-zeta one, in PySCF, 3 runs (11 to 14 atoms): 210 to 648 s each on 16 vCPUs (AMD EPYC).", "CCSD(T) of a molecule or a capped cluster in a triple-zeta basis, with MP2 in a quadruple-zeta one, in PySCF, 3 runs (3 to 9 atoms): 6 to 47 s each on 8 vCPUs (AMD EPYC)."]}